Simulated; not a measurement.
{"formula": "Tl(NH3)2Br", "space_group": "C2/c", "property": "orbital make-up of the electronic states", "method": {"name": "r²SCAN+rVV10, with Löwdin's projections of the states", "program": "our DFT code", "known_error": "In our tests on 61 crystals, our DFT code and VASP agreed within 0.05 eV on a centre and 1 point on a share nine times in ten, but another choice of orbitals often changes a share by 10 to 60% of itself, and typically moves a centre by 0.1 eV, or by 0.3 for an early metal's d and 0.7 for a metal's p."}, "notes": ["Our DFT code projects the states on free atoms' orbitals, made orthogonal by Löwdin's method, and our own script averages over energy, so counts and shares are approximate.", "A shell's centre is the mean energy of the middle 80% of its filled states, over all its element's atoms, and its marks are the means around their 10% and 90% points. Its count includes its share of the bonds, so a formally empty shell has one too.", "What a shell has below the lowest energy that is counted, as in the 2s bands of N, O and F, is left out, so its count can be short.", "Energies are from the valence-band top, and states are counted down to −12 eV, or −17 for Tl 6s. A shell may have gaps between its marks, so its centre is a mean and needn't be a level. Weight in a distant band can pull a mark far out, and the centre too.", "The shares of the highest filled and the lowest empty state are means over any states that are degenerate with them. Those within 0.3 eV can differ, since a flatter band nearby can outweigh that state.", "The rest of the states lies in shells that aren't named, such as most elements' outer s, or in no orbital, as between the atoms.", "These states are calculated without spin–orbit coupling, which would split Br 4p and Tl 6p.", "The remaining notes are on the crystal's structure and ground state.", "Without spin–orbit coupling, the gap in r²SCAN+rVV10 of a halide of Tl or Pb is typically about 10% too narrow.", "With spin–orbit coupling a gap in r²SCAN+rVV10 is usually too narrow, so it needn't be nearer the real one than the gap without."], "structure": {"cell": {"a": 9.879, "b": 9.088, "c": 6.069, "beta": 80.72}, "sites": [["Tl", "4e", 0, 0.1577, 0.25], ["N", "8f", 0.1787, 0.3701, 0.1913], ["H", "8f", 0.1312, 0.466, 0.2455], ["H", "8f", 0.2112, 0.3811, 0.0248], ["H", "8f", 0.2373, 0.1457, 0.7339], ["Br", "4e", 0, 0.7132, 0.25]], "relaxed_in": "r²SCAN+rVV10", "starting_structure": "a calculated one from the Alexandria database"}, "values": {"filled_shells": {"Tl 6s": {"electrons_per_atom": 1.9, "centre_eV": -3.09, "lower_mark_eV": -4.7, "upper_mark_eV": -0.1}, "Tl 6p": {"electrons_per_atom": 0.8, "centre_eV": -1.44, "lower_mark_eV": -3.3, "upper_mark_eV": -0.2}, "N 2p": {"electrons_per_atom": 4.3, "centre_eV": -5.11, "lower_mark_eV": -7.0, "upper_mark_eV": -1.2}, "H 1s": {"electrons_per_atom": 0.5, "centre_eV": -6.64, "lower_mark_eV": -7.0, "upper_mark_eV": -5.4}, "Br 4p": {"electrons_per_atom": 5.6, "centre_eV": -0.98, "lower_mark_eV": -1.8, "upper_mark_eV": -0.3}}, "shares_within_0.3_eV_of_the_valence_band_top_percent": {"Br 4p": 47, "Tl 6s": 27, "N 2p": 16, "Tl 6p": 8, "H 1s": 1, "the rest": 2}, "shares_within_0.3_eV_of_the_conduction_band_bottom_percent": {"Tl 6p": 70, "H 1s": 7, "Br 4p": 5, "N 2p": 4, "the rest": 14}, "shares_of_the_highest_filled_state_percent": {"Br 4p": 51, "N 2p": 22, "Tl 6s": 19, "Tl 6p": 6, "the rest": 2}, "shares_of_the_lowest_empty_state_percent": {"Tl 6p": 71, "H 1s": 8, "N 2p": 4, "Br 4p": 2, "the rest": 16}}, "ground_state": {"method": "r²SCAN+rVV10", "program": "our DFT code", "energy_above_hull_meV_per_atom": 12, "magnetic_order": "none"}, "run_times": {"this_property": ["Our DFT code, r²SCAN+rVV10 single point with density of states (20 atoms, 80 k-points, 810-point k-mesh for the density of states): 56 s on 16 vCPUs (Intel Xeon)."]}}